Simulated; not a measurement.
{"formula": "Na3NpS4", "space_group": "P2/c", "property": "effective masses", "method": {"name": "r²SCAN without spin–orbit coupling or phonons, as the bare bands' conductivity masses, averaged over each edge's carriers at 300 K", "program": "The DFT code and BoltzTraP2 26.3.1"}, "notes": ["A carrier's mass is the harmonic mean over directions.", "The distance to the next band is the least at one k-point, among the states within 0.1 eV of the edge.", "The moments are held in their order, which a real crystal may have lost at 300 K. Another order, even of nearly the same energy, can halve or double a heavy mass.", "Values are capped at 50 mₑ. A heavier mass is only rough, and the interpolation's noise can make it far too light.", "In reality an actinide's 5f bands are much changed by spin–orbit coupling and by correlation, which are left out, so the figures for any edge that is made of them are only a rough guide.", "The remaining notes are on the crystal's structure and ground state.", "A partly filled 5f shell has several states in r²SCAN, and a calculation can end in one that is up to 0.1 eV per atom above the lowest, with another gap and another ranking of the magnetic orders.", "The ground state's moments on neptunium are the spins alone, without the orbital moments that spin–orbit coupling brings. The real moments on neptunium, and their order, may be quite different, or they may vanish.", "r²SCAN puts the filled 5f levels of neptunium too high and the empty ones too low, so the real gap may be much wider than r²SCAN's.", "With spin–orbit coupling a gap in r²SCAN is usually too narrow, so it needn't be nearer the real one than the gap without.", "r²SCAN can choose the wrong magnetic order, or give one to a crystal that really has none."], "caution": "Some of these results are doubtful; see the notes after them.", "values": {"electron_mass_mₑ": 7.9, "electron_masses_by_direction_mₑ": {"along c": 3.1, "along b": 20, "normal to the bc plane": "over 50"}, "electron_density_of_states_mass_mₑ": 6.2, "effective_density_of_conduction_states_at_300_K_per_cm3": 3.8e+20, "distance_to_the_next_conduction_band_of_its_spin_eV": 0.04, "hole_mass_mₑ": 4.9, "hole_masses_by_direction_mₑ": {"along c": 2.6, "along b": 4.5, "normal to the bc plane": "over 50"}, "hole_density_of_states_mass_mₑ": 6.2, "effective_density_of_valence_states_at_300_K_per_cm3": 3.9e+20, "distance_to_the_next_valence_band_of_its_spin_eV": 0.13}, "structure": {"cell": {"a": 6.975, "b": 8.046, "c": 6.875, "beta": 110.12}, "sites": [["Na", "2e", 0, 0.1112, 0.25], ["Na", "2e", 0, 0.6288, 0.25], ["Na", "2f", 0.5, 0.8805, 0.25], ["Np", "2f", 0.5, 0.3664, 0.25], ["S", "4g", 0.2622, 0.1471, 0.0248], ["S", "4g", 0.2831, 0.3931, 0.4986]], "relaxed_in": "r²SCAN", "starting_structure": "a calculated one from the Alexandria database"}, "ground_state": {"method": "r²SCAN", "program": "dft", "energy_above_hull_meV_per_atom": 34, "magnetic_order": "antiferromagnetic"}, "notes_on_the_results": {"notes": ["Electrons: 3.06 mₑ along c, 20.3 along b and 600 normal to the bc plane, with a harmonic mean of 7.95. Their density-of-states mass, with all bands and valleys, is 6.16 mₑ. At the edge's own wavevector, the next band of its spin lies 0.16 eV higher. Among the states within 0.1 eV of the edge, that vertical distance falls to about 0.04 eV.", "Holes: 2.58 mₑ along c, 4.51 along b and 660 normal to the bc plane, with a harmonic mean of 4.91. Their density-of-states mass, with all bands and valleys, is 6.20 mₑ. At the edge's own wavevector, the next band of its spin lies 0.38 eV lower. Among the states within 0.1 eV of the edge, that vertical distance falls to about 0.13 eV.", "The magnetic cell is twice as large as the crystal's primitive cell. That folds the bands, so the next band can be the same one, brought from another wavevector.", "The remaining notes are on the crystal's structure and ground state.", "The ground state's band edges weren't searched for again with spin–orbit coupling, so its gap with that may be too wide."], "on_the_method": {"known_error": "We have no test on magnets or on bands as narrow as its electrons' and holes', whose masses depend strongly on the functional, and whose real carriers often hop as small polarons."}}, "run_times": {"this_property": ["r²SCAN single point with band energies, 7 runs (32 atoms, 60 k-points, spin-polarised): from 35 s (bands at 30 k-points) to 8.6 min (bands at 320 k-points) on 16 vCPUs, summing to 24 min.", "BoltzTraP2, band interpolation and Boltzmann transport (32 atoms, 16 bands, 586 irreducible k-points): 17 s on 4 vCPUs (AMD EPYC).", "Together these used 6.5 vCPU-hours."]}}